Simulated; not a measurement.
{"formula": "Ca5BiP2", "space_group": "I4/mcm", "property": "Bader charges", "method": {"name": "r²SCAN+rVV10, with Bader's analysis of the density", "program": "our DFT code", "known_error": "In our tests on over 100 crystals, our DFT code's and VASP's mean charges of an element differed by 0.01 e in the median, and by about 0.3 e at most, in perchlorates, where our DFT code's match a calculation with all the electrons."}, "notes": ["A Bader charge is not an oxidation state: in a salt it's usually smaller, and in an alloy it also counts how the atoms share the space.", "Our own script averages the atoms' charges, and gives any maximum of the density on a bond between two like atoms of a non-metal or metalloid to those atoms.", "The values leave out spin–orbit coupling.", "The remaining notes are on the crystal's structure and ground state.", "Without spin–orbit coupling, the gap in r²SCAN+rVV10 of a compound of Pb, Bi or Po can be far wider than the real one, as it is in PbTe and Bi₂Te₃.", "r²SCAN+rVV10 can choose the wrong magnetic order, or give one to a crystal that really has none."], "caution": "The crystal's structure or ground state is in some doubt; see the notes after the results.", "values": {"mean_charges_e": {"Ca": 1.34, "Bi": -2.11, "P": -2.08}, "mean_basin_volumes_Å3": {"Ca": 15.8, "Bi": 58.0, "P": 36.3}, "electrons_outside_the_atoms_per_formula_unit": 0.42}, "structure": {"cell": {"a": 7.952, "c": 13.723}, "sites": [["Ca", "4c", 0, 0, 0], ["Ca", "16l", 0.1498, 0.6498, 0.1308], ["Bi", "4a", 0, 0, 0.25], ["P", "8h", 0.3416, 0.8416, 0]], "relaxed_in": "r²SCAN+rVV10", "starting_structure": "a guess, made by putting other elements into another crystal's structure, and relaxing or resizing it with learned potentials"}, "ground_state": {"method": "r²SCAN+rVV10", "program": "our DFT code", "energy_above_hull_meV_per_atom": 0, "magnetic_order": "ferromagnetic", "kind_of_order_is_decided_in_this_method": false}, "notes_on_the_results": {"notes": ["The density has maxima away from the nuclei, whose 0.42 electrons per formula unit belong to no atom.", "The basins leave out 3% of the cell, where the density is under 0.001 electrons per bohr³ or belongs to no atom.", "The remaining notes are on the crystal's structure and ground state.", "The magnetic order is undecided, since a rougher run with opposed spins, which are slight within the atomic spheres, ended near or below parallel spins and wasn't followed up."]}, "run_times": {"this_property": ["Our DFT code, r²SCAN+rVV10 single point with Bader charges (16 atoms, 5×5×5 k-mesh, spin-polarised): 36 s on 16 vCPUs (AMD EPYC)."]}}